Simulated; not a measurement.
{"formula": "Ba2SrAl2As4", "space_group": "C2/m", "property": "Seebeck coefficient against doping and temperature", "of": {"carriers": "electrons"}, "method": {"name": "Boltzmann equation at a constant relaxation time, on HSE06's bands with spin–orbit coupling, as our own script fitted them to its levels and r²SCAN's", "program": "The DFT code and BoltzTraP2 26.3.1", "known_error": "In our tests on 16 doped crystals with gaps under 1 eV in r²SCAN, it missed 66 measured coefficients by 20 μV/K in the median, and nine in ten by under 70."}, "notes": ["BoltzTraP2 interpolated the bands from 397 k-points that symmetry leaves distinct, and misses further points near the edges by about 1 meV.", "Each mass is that of one parabolic band with as many electrons and the same conductivity or Seebeck coefficient. Those are of the electrons alone, and count the undoped crystal's own among them.", "The values without an axis are for grains of all orientations side by side. In so low a symmetry the axes are the conductivity's principal ones, which are found anew at each doping and temperature.", "While one sign of carrier conducts, the coefficient depends on how the relaxation time changes with energy, and not on its length. The second set of values has scattering in proportion to the density of states, which in doped crystals missed measurements by more, nearly always falling short, and sometimes had the wrong sign.", "Doping only moves the Fermi level in the static crystal's bands, which is crude at 10²¹ per cm³. Phonon drag and polarons are left out, and whether the crystal can be so doped or so heated isn't calculated."], "caution": "Some of these results are doubtful; see the notes after them.", "values": {"net_doping_per_cm3": [1e+18, 1e+19, 1e+20, 1e+21], "seebeck_coefficient_microvolt_per_K": {"300 K": [-394, -206, -70, null], "600 K": [-492, -299, -132, null], "900 K": [-388, -356, -180, null]}, "seebeck_coefficient_with_scattering_by_density_of_states_microvolt_per_K": {"300 K": [-339, -156, -37, null], "600 K": [-430, -237, -75, null], "900 K": [-425, -289, -113, null]}, "seebeck_coefficient_by_axis_microvolt_per_K": {"best conducting": {"300 K": [-396, -208, -73, null], "600 K": [-498, -304, -139, null], "900 K": [-472, -366, -189, null]}, "second": {"300 K": [-385, -196, -59, null], "600 K": [-471, -278, -105, null], "900 K": [-112, -315, -139, null]}, "third": {"300 K": [-391, -202, -62, null], "600 K": [-477, -283, -107, null], "900 K": [-227, -321, -139, null]}}, "conductivity_over_relaxation_time_1e18_per_ohm_m_s": {"300 K": [0.09, 0.89, 8.2, null], "600 K": [0.085, 0.84, 8.0, null], "900 K": [0.12, 0.8, 7.5, null]}, "conductivity_over_relaxation_time_by_axis_1e18_per_ohm_m_s": {"best conducting": {"300 K": [0.2, 2.0, 19, null], "600 K": [0.2, 1.9, 19, null], "900 K": [0.27, 1.9, 18, null]}, "second": {"300 K": [0.047, 0.45, 3.6, null], "600 K": [0.04, 0.39, 3.2, null], "900 K": [0.066, 0.33, 2.7, null]}, "third": {"300 K": [0.022, 0.22, 1.9, null], "600 K": [0.02, 0.19, 1.7, null], "900 K": [0.029, 0.17, 1.4, null]}}, "undoped_seebeck_coefficient_microvolt_per_K": {"600 K": -242, "900 K": -189}, "undoped_seebeck_coefficient_with_scattering_by_density_of_states_microvolt_per_K": {"600 K": -567, "900 K": -402}, "undoped_seebeck_coefficient_by_axis_microvolt_per_K": {"best conducting": {"600 K": -537, "900 K": -382}, "second": {"600 K": 267, "900 K": 213}, "third": {"600 K": 93, "900 K": 68}}, "undoped_conductivity_over_relaxation_time_1e18_per_ohm_m_s": {"600 K": 0.0038, "900 K": 0.083}, "undoped_conductivity_over_relaxation_time_by_axis_1e18_per_ohm_m_s": {"best conducting": {"600 K": 0.007, "900 K": 0.16}, "second": {"600 K": 0.0032, "900 K": 0.063}, "third": {"600 K": 0.0013, "900 K": 0.024}}, "undoped_carriers_of_each_sign_per_cm3": {"600 K": 3.1e+16, "900 K": 7.2e+17}, "fermi_level_above_the_conduction_band_bottom_eV": {"300 K": [-0.05, 0.02, 0.15, null], "600 K": [-0.16, -0.04, 0.14, null], "900 K": [-0.27, -0.12, 0.1, null]}, "conductivity_mass_in_electron_masses": {"300 K": [0.31, 0.32, 0.34, null], "600 K": [0.33, 0.33, 0.35, null], "900 K": [0.35, 0.36, 0.37, null]}, "seebeck_mass_in_electron_masses": {"300 K": [0.46, 0.47, 0.52, null], "600 K": [0.5, 0.5, 0.55, null], "900 K": [0.54, 0.54, 0.58, null]}, "highest_power_factor_over_relaxation_time_1e10_W_per_m_K2_s": {"300 K": 4.4, "600 K": 14, "900 K": 27}, "doping_at_that_power_factor_per_cm3": {"300 K": 4e+19, "600 K": 2e+20, "900 K": 2e+20}, "seebeck_coefficient_at_that_power_factor_microvolt_per_K": {"300 K": -120, "600 K": -89, "900 K": -125}, "with_a_coefficient_of_at_least_100_microvolt_per_K": {"highest_power_factor_over_relaxation_time_1e10_W_per_m_K2_s": {"600 K": 14}, "doping_at_that_power_factor_per_cm3": {"600 K": 2e+20}, "seebeck_coefficient_at_that_power_factor_microvolt_per_K": {"600 K": -101}}, "gap_of_these_bands_eV": 0.76}, "structure": {"cell": {"a": 16.29, "b": 4.175, "c": 7.9, "beta": 110.69}, "sites": [["Ba", "4i", 0.124, 0, 0.5448], ["Sr", "2a", 0, 0, 0], ["Al", "4i", 0.3281, 0, 0.0263], ["As", "4i", 0.2123, 0, 0.1781], ["As", "4i", 0.4707, 0, 0.2592]], "relaxed_in": "r²SCAN+rVV10", "starting_structure": "a calculated one from the Alexandria database"}, "ground_state": {"method": "r²SCAN+rVV10", "program": "dft", "energy_above_hull_meV_per_atom": 25, "magnetic_order": "none"}, "notes_on_the_results": {"notes": ["The bands are r²SCAN's, corrected by a fit to HSE06's own levels at 45 k-points. Near the edges the fit misses a point that is left out of it by about 1 meV, on average.", "The bands have a gap of 0.76 eV, against a gap of 0.53 eV in r²SCAN with spin–orbit coupling. HSE06 was made self-consistent on a thin k-mesh, which can widen a narrow gap by about 0.05 eV.", "Within 0.3 eV of their bottom, the conduction bands have minima at the zone-boundary point k = (1, 0, 0) (one valley). Here k is in the reciprocal axes of the conventional cell. Valleys with a barrier of under 15 meV between them count as one.", "The undoped crystal's own electrons and holes change the coefficient by 10 μV/K or more up to 10¹⁸ per cm³ at 900 K, and the second set's often at heavier doping and lower temperature too. Those values hang on the gap, and on giving electrons and holes the same relaxation time.", "The undoped values hang on the gap, and the coefficient above all on the assumption that electrons and holes have the same relaxation time. At 600 K they hold only for a perfect crystal, since a real one's defects can outnumber so few carriers. At 300 K the gap is too wide for the sums to give them.", "A null Seebeck coefficient at one doping is where the Fermi level would lie over 0.5 eV beyond the gap, which wasn't calculated.", "The highest power factor is sought among the dopings of 10¹⁷ to 10²¹ per cm³ that give the coefficient the carriers' own sign, and leave the Fermi level within 0.5 eV of the gap. At 600 K its coefficient is under 100 μV/K in size, so the carriers' own conduction of heat would leave a poor thermoelectric.", "The remaining notes are on the crystal's structure and ground state.", "At its size, the gap in r²SCAN+rVV10 is typically 20 to 40% too narrow, by our tests, and can be under half the real one."]}, "run_times": {"this_property": ["r²SCAN single point, 2 runs (9 atoms): 10 s (36 k-points) and 16 s (160 k-points) on 4 vCPUs (AMD EPYC).", "r²SCAN single point with band energies (9 atoms, 96 k-points, bands at 178 k-points): 13 s on 16 vCPUs (AMD EPYC).", "r²SCAN single point with band energies, 2 runs (9 atoms, 96 k-points): 18 s (bands at 32 k-points) and 19 s (bands at 37 k-points) on 4 vCPUs (AMD EPYC).", "r²SCAN+SOC single point with band energies, 6 runs (9 atoms, 80 k-points): from 13 s (bands at 7 k-points) to 50 s (bands at 117 k-points) on 16 vCPUs, summing to 2.7 min.", "Gaussian-process model of a hybrid's correction to the bands, 3 runs: 1 to 2 s each on 4 vCPUs (AMD EPYC), summing to 5 s.", "HSE06+SOC single point with band energies, 2 runs (9 atoms, 16 k-points, light settings): 86 s (bands at 17 k-points) and 94 s (bands at 21 k-points) on 16 vCPUs (AMD EPYC).", "BoltzTraP2, band interpolation and Boltzmann transport (9 atoms, 7 bands, 397 irreducible k-points): 5 s on 4 vCPUs (AMD EPYC).", "BoltzTraP2, band interpolation and search for valleys (9 atoms, 7 bands, 397 irreducible k-points): 3 s on 4 vCPUs (AMD EPYC).", "Together these used 1.7 vCPU-hours."]}}